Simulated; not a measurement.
{"formula": "LaGaBi2", "space_group": "P6/mmm", "property": "vacancy", "of": {"defect": "La vacancy", "charge": 0, "ends_as": "another defect, in which one Ga atom has left its own site and ends 1.1 Å from the empty one"}, "method": {"name": "r²SCAN+rVV10 supercell, relaxed in a fixed cell", "program": "dft", "known_error": "In 25 pure metals the vacancy's energy was 0.3 eV from the measured one on average and up to 1.1 eV off; no alloy or metallic compound was checked, and of magnetic compounds only two oxides, whose O vacancies were 0.3 and 0.9 eV too high."}, "notes": ["It is in a supercell of 72 atoms that repeats every 13.1 Å.", "Its cell was run without spin, so no moment was looked for.", "In the compound the chemical potential of La is at most its element's, and wherever it is lower, the vacancy costs less by as much.", "The values leave out spin–orbit coupling."], "caution": "Some of these results are doubtful; see the notes after them.", "values": {"formation_energy_with_its_atom_put_in_its_element_eV": 4.73, "the_same_with_no_atom_moved_eV": 5.06, "element_as": "double hcp La (space group P6_3/mmc)", "change_of_net_moment_muB": null}, "structure": {"cell": {"a": 13.621, "c": 4.364}, "sites": [["La", "6l", 0.2257, 0.4514, 0], ["Ga", "6j", 0.1813, 0, 0], ["Bi", "1b", 0, 0, 0.5], ["Bi", "2d", "1/3", "2/3", 0.5], ["Bi", "3f", 0.5, 0, 0], ["Bi", "6k", 0.3243, 0, 0.5]], "relaxed_in": "r²SCAN+rVV10", "starting_structure": "a measured one from the Crystallography Open Database"}, "ground_state": {"method": "r²SCAN+rVV10", "program": "dft", "energy_above_hull_meV_per_atom": 0, "magnetic_order": "none"}, "notes_on_the_results": {"notes": ["The energy with no atom moved is rough, since it adds the gain by relaxing as found on the relaxation's coarser k-points.", "Relaxing moves the nearest atoms: 8 Bi by between 0.07 Å inwards and 0.08 Å outwards; 2 Ga by 2.07 to 2.32 Å inwards. That counts only the distance from the site, and the whole move is up to 4.30 Å. The distances that shorten by 0.4 Å or more, to under 3.6 Å, are 2 Bi–Ga from 6.25 to 2.75 Å, 1 Ga–La from 7.06 to 3.36 Å, 1 Ga–Ga from 4.28 to 2.65 Å, 1 Bi–Ga from 4.34 to 2.99 Å, 1 Ga–Ga from 4.94 to 2.74 Å, 4 Bi–Ga from 4.41 to 3.12 Å and 6 more, which may include new bonds. Further out, 4 Ga move by 1.3 to 2.1 Å.", "The final run's finer k-points lowered the vacancy's energy by 0.47 eV, which is included. One Bi lies 8.9 Å away, about as far as the supercell reaches, yet its bond to one Bi, which is 7.4 Å from the defect, goes from 3.24 to 3.35 Å. So the distortion may be that of the defect and its copies together, and a lone one's may differ. Those distances are from the nearer of the moved atom's old and new sites. A learned potential (PET-OMat) gave DFT its first guess, and found no other low minimum by pushing the atoms around this vacancy. The potential also relaxed nearby atoms of other elements into the empty site. Only its lowest result was a further starting structure for DFT, with one Ga moved in from 3.4 Å away. That led to the lowest form, in which that Ga ends 1.1 Å from the site. A form with the site still empty could persist behind a barrier, which wasn't calculated. Such a search can miss a still lower form. Also relaxed: the same site from its first guess, 0.22 eV higher (its largest move is Bi's 0.10 Å)."]}, "run_times": {"this_property": ["The learned potential PET-OMat, relaxations of a supercell with a vacancy (71 atoms, 1 defect position): 38 s on 16 vCPUs (AMD EPYC).", "r²SCAN+rVV10 relaxation in a fixed cell (71 atoms, 2×2×2 k-mesh, 4 steps): 54 s on 16 vCPUs (AMD EPYC).", "r²SCAN+rVV10 single point, 3 runs: from 32 s (24 atoms, 24 k-points) to 2.9 min (71 atoms, 2×2×2 k-mesh) on 4 vCPUs, summing to 4.4 min.", "r²SCAN+rVV10 single point (71 atoms, 5×5×5 k-mesh): 3.3 min on 16 vCPUs (AMD EPYC).", "r²SCAN+rVV10 relaxation in a fixed cell, 2 runs (2×2×2 k-mesh): 2.8 min (71 atoms, 11 steps) and 6.5 min (72 atoms, 14 steps) on 16 vCPUs (Intel Xeon).", "r²SCAN+rVV10 single point (71 atoms, 5×5×5 k-mesh): 6.6 min on 16 vCPUs (Intel Xeon).", "Together these used 5.8 vCPU-hours.", "Its runs, timed or not, include those on the perfect crystal, but not any shared ones behind its element's energy.", "Besides those, the learned potential PET-OMat, relaxations with an atom of another element moved into the empty site: 12 min on 16 vCPUs (AMD EPYC), for 64 vacancies at once."]}}